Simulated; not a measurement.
{"formula": "CrFeRuGe", "space_group": "F-43m", "property": "band gap", "method": {"name": "HSE06, without phonons or spin–orbit coupling", "program": "dft", "known_error": "In our tests HSE06 closed several narrow gaps, of up to 0.3 eV, and an optical one of 0.75 eV. A zero can also be false where the real crystal has a lower symmetry."}, "notes": ["The remaining notes are on the crystal's structure and ground state.", "r²SCAN puts the magnetic metals Cr, Fe and Co too low in energy beside many of their compounds, so one that has been made can seem unstable, most of all where that element is among its competing phases.", "r²SCAN can give a metal moments that are too large, or that the real one lacks, and can choose the wrong order."], "caution": "Some of these results are doubtful; see the notes after them.", "values": {"band_gap_eV": 0.0}, "structure": {"cell": {"a": 5.842}, "sites": [["Cr", "4a", 0, 0, 0], ["Fe", "4c", 0.25, 0.25, 0.25], ["Ru", "4d", 0.75, 0.75, 0.75], ["Ge", "4b", 0.5, 0.5, 0.5]], "relaxed_in": "r²SCAN", "starting_structure": "a calculated one from the Open Quantum Materials Database"}, "ground_state": {"method": "r²SCAN", "program": "dft", "energy_above_hull_meV_per_atom": 153, "band_gap_eV": 0.0, "magnetic_order": "antiferromagnetic"}, "notes_on_the_results": {"notes": ["The moments change markedly in HSE06: one on Fe is 2.26 μB, against 0.95 μB in r²SCAN.", "In a metal a hybrid usually overstates the moments of d electrons, so the larger moment needn't be the right one.", "The remaining notes are on the crystal's structure and ground state.", "In its magnetic order, a distortion shifts atoms by up to 0.02 Å, which is averaged out in the structure that is given."]}, "run_times": {"this_property": ["HSE06 single point with band energies (8 atoms, 196 k-points, bands at 3 k-points, spin-polarised): 59 s on 16 vCPUs (AMD EPYC).", "HSE06 single point (8 atoms, 196 k-points, spin-polarised): 28 s on 16 vCPUs (Intel Xeon).", "Together these used 23 vCPU-minutes."]}}